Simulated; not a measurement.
{"formula": "Rb3K3Bi2", "space_group": "P3m1", "property": "relaxed structure and formation energy", "method": {"name": "r²SCAN+rVV10", "program": "dft"}, "notes": ["A learned potential took the relaxation's first steps, and DFT finished it. No distortion of lower symmetry was looked for, except any that an order of spins or orbitals brings, so the crystal may be unstable against one.", "The hull is built from a list of measured and predicted phases of these elements, in the same method. Most of those were relaxed by a learned potential and then loosely by DFT, which in a few left the potential's cell as it was.", "Without spin–orbit coupling, which lowers free atoms of Tl, Pb, Bi and Po, the cohesive energy is too high.", "A label such as Rb1 counts that element's sites, in the structure's order.", "The formation energy is relative to bcc Rb, bcc K and rhombohedral Bi.", "Our list of phases has no other structure of this formula, so none was compared.", "Without spin–orbit coupling, the gap in r²SCAN+rVV10 of a compound of Pb, Bi or Po can be far wider than the real one, as it is in PbTe and Bi₂Te₃.", "With spin–orbit coupling a gap in r²SCAN+rVV10 is usually too narrow, so it needn't be nearer the real one than the gap without."], "caution": "Some of these results are doubtful; see the notes after them.", "values": {"formation_energy_eV_per_atom": -0.476, "energy_above_hull_meV_per_atom": 35, "cohesive_energy_eV_per_atom": 1.77, "band_gap_eV": 0.23, "gap_is_direct": false, "least_direct_gap_eV": 0.3, "density_g_per_cm3": 3.46, "volume_Å3_per_atom": 47.56, "magnetic_order": "none", "formation_energy_with_spin_orbit_eV_per_atom": -0.471, "band_gap_with_spin_orbit_eV": 0.0, "states_at_fermi_level_with_spin_orbit_per_eV_per_atom": null, "dimensions_of_bonding": 3, "is_polar": true, "nearest_neighbours_Å": {"K–Bi": 3.57, "Rb–K": 3.65, "Rb–Bi": 3.66}, "neighbours": {"Rb1": "3 Bi at 3.66 Å and 6 K (3 at 4.07 and 3 at 4.13 Å)", "Rb2": "3 Bi at 3.66 Å, 3 K at 4.06 Å and 3 Rb at 4.12 Å", "Rb3": "4 K (1 at 3.65 and 3 at 4.09 Å), 4 Bi (1 at 3.70 and 3 at 4.09 Å) and 3 Rb at 4.12 Å", "K1": "4 Bi (1 at 3.57 and 3 at 4.09 Å), 4 Rb (1 at 3.65 and 3 at 4.06 Å) and 3 K at 4.06 Å", "K2": "4 Bi (1 at 3.59 and 3 at 4.08 Å), 4 K (1 at 3.69 and 3 at 4.06 Å) and 3 Rb at 4.07 Å", "K3": "4 Bi (1 at 3.65 and 3 at 4.12 Å), 1 K at 3.69 Å and 6 Rb (3 at 4.09 and 3 at 4.13 Å)", "Bi1": "7 K (1 at 3.57, 3 at 4.08 and 3 at 4.12 Å) and 4 Rb (3 at 3.66 and 1 at 3.70 Å)", "Bi2": "5 K (1 at 3.59, 1 at 3.65 and 3 at 4.09 Å) and 6 Rb (3 at 3.66 and 3 at 4.09 Å)"}, "lowest_mixture_of_other_formulas": [{"formula": "RbK2Bi", "space_group": "Fm-3m", "share_of_atoms": 0.75, "formation_energy_eV_per_atom": -0.521, "structure_is_from": "the Materials Project"}, {"formula": "Rb3Bi", "space_group": "Fm-3m", "share_of_atoms": 0.25, "formation_energy_eV_per_atom": -0.48, "structure_is_from": "the Materials Project"}], "energy_above_that_mixture_meV_per_atom": 35}, "structure": {"cell": {"a": 6.342, "c": 10.921}, "sites": [["Rb", "1a", 0, 0, 0], ["Rb", "1a", 0, 0, 0.4849], ["Rb", "1b", "1/3", "2/3", 0.6586], ["K", "1b", "1/3", "2/3", 0.3241], ["K", "1c", "2/3", "1/3", 0.1628], ["K", "1c", "2/3", "1/3", 0.8252], ["Bi", "1b", "1/3", "2/3", -0.0025], ["Bi", "1c", "2/3", "1/3", 0.4911]], "relaxed_in": "r²SCAN+rVV10", "before_relaxation": {"source": "a calculated one from the Open Quantum Materials Database", "space_group": "P3m1", "cell": {"a": 6.439, "c": 11.132}, "sites": [["Rb", "1a", 0, 0, 0], ["Rb", "1a", 0, 0, 0.4879], ["Rb", "1b", "1/3", "2/3", 0.664], ["K", "1b", "1/3", "2/3", 0.324], ["K", "1c", "2/3", "1/3", 0.167], ["K", "1c", "2/3", "1/3", 0.8277], ["Bi", "1b", "1/3", "2/3", 0.0001], ["Bi", "1c", "2/3", "1/3", 0.4941]]}}, "notes_on_the_results": {"notes": ["The values with spin–orbit coupling rest on a further run, with no atom moved. All the others leave it out. Its states at the Fermi level have no value with spin–orbit coupling, since the mesh of k-points doesn't resolve so few.", "With a gap as narrow as this crystal's, r²SCAN+rVV10 can put the wrong valley lowest, as it does in Ge.", "The relaxed crystal is itself among the listed phases, one from OQMD.", "No moments survive from a start with parallel spins.", "The band gap is indirect, from H to Γ. The least direct gap lies at Γ.", "With spin–orbit coupling it has no gap, as the valence and conduction bands touch."], "on_the_method": {"known_error": "On compounds with a large volume per atom in our tests, it missed measured formation enthalpies by 0.06 eV per atom and volumes by 1.7% on average. Its competing phases and elements may have used any of our builds. Put on one zero, their energies agreed within 0.13 meV per atom in nine of ten, but about one magnetic run in fifty ended in another state."}}, "run_times": {"relaxation_and_ground_state": ["The learned potential PET-MAD, first guess at the structure, which DFT may not use (8 atoms): 12 s on 4 vCPUs (AMD EPYC).", "r²SCAN+rVV10 single point, 4 runs (8 atoms, 36 k-points): from 9 s to 20 s (spin-polarised) on 4 vCPUs (Intel Xeon), summing to 54 s.", "r²SCAN+rVV10 relaxation, 2 runs (8 atoms): 8 s (75 k-points, 7 steps) and 9 s (144 k-points, 2 steps) on 16 vCPUs.", "r²SCAN+rVV10 single point with band energies, 2 runs (8 atoms, 75 k-points): 8 s (bands at 44 k-points) and 11 s (bands at 69 k-points) on 16 vCPUs (Intel Xeon).", "r²SCAN+rVV10 single point with band energies (8 atoms, 75 k-points, bands at 3 k-points): 13 s on 4 vCPUs (Intel Xeon).", "r²SCAN+rVV10+SOC single point with band energies (8 atoms, 36 k-points, bands at 8 k-points): 11 s on 16 vCPUs (Intel Xeon).", "r²SCAN+rVV10+SOC single point with density of states (8 atoms, 75 k-points, 600-point k-mesh for the density of states): 20 s on 16 vCPUs (AMD EPYC).", "Together these used 23 vCPU-minutes."]}}